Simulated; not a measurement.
{"formula": "CuCo(C6H4O2N)2(N3)2", "space_group": "C2/c", "property": "a calculation that gave no result", "of": {"calculation": "a calculation of field gradients", "settings": {"element": "Cu", "spin_orbit": false}}, "method": {"name": "a calculation of field gradients, for the crystal as relaxed in r²SCAN+rVV10", "program": "dft"}, "notes": ["The remaining notes are on the crystal's structure and ground state.", "r²SCAN makes azides too stable beside N₂. So an azide can seem stable though the real one would release energy by giving off N₂.", "Without a U, the gap in r²SCAN+rVV10 of a compound with moments on an open d shell can be several times too narrow.", "r²SCAN+rVV10 can choose the wrong magnetic order, or give one to a crystal that really has none."], "caution": "The crystal's structure or ground state is in some doubt; see the notes after the results.", "structure": {"cell": {"a": 12.612, "b": 13.491, "c": 10.358, "beta": 105.87}, "sites": [["Cu", "4a", 0, 0, 0], ["Co", "4e", 0, 0.145, 0.25], ["C", "8f", 0.1337, 0.3419, 0.3055], ["C", "8f", 0.1383, 0.0429, 0.8176], ["C", "8f", 0.1928, 0.2267, 0.1766], ["C", "8f", 0.2114, 0.4103, 0.2904], ["C", "8f", 0.2194, 0.1149, 0.7886], ["C", "8f", 0.2272, 0.2096, 0.8428], ["O", "8f", 0.1045, 0.0639, 0.9187], ["O", "8f", 0.1112, 0.0303, 0.2409], ["N", "8f", 0.0289, 0.2745, 0.5851], ["N", "8f", 0.0374, 0.2054, 0.5245], ["N", "8f", 0.0468, 0.134, 0.4577], ["N", "8f", 0.1222, 0.2521, 0.2471], ["H", "8f", 0.0775, 0.3592, 0.3649], ["H", "8f", 0.171, 0.2334, 0.8989], ["H", "8f", 0.1827, 0.1533, 0.1329], ["H", "8f", 0.217, 0.4824, 0.3376]], "relaxed_in": "r²SCAN+rVV10", "starting_structure": "a measured one from the Crystallography Open Database"}, "ground_state": {"method": "r²SCAN+rVV10", "program": "dft", "energy_above_hull_meV_per_atom": 301, "magnetic_order": "ferromagnetic", "kind_of_order_is_decided_in_this_method": false}, "notes_on_the_results": {"notes": ["The electrons settled in another state when they were calculated again.", "The remaining notes are on the crystal's structure and ground state.", "The magnetic order is undecided, since the lowest states are too close to rank with confidence."]}, "run_times": {"this_calculation": ["r²SCAN+rVV10 single point with electric field gradients, 2 runs (68 atoms, 45 k-points, spin-polarised): 2.4 to 2.5 min each on 16 vCPUs (AMD EPYC)."]}}